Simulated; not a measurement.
{"series": "Core levels of the products of the adsorption of the carboxylic acids, RCOOH, on dried amorphous SiO₂, with strained, exposed Si and 1.4 free OH per nm²", "what_changes": "the group R", "about": "These values are gathered from the members' own records, and the series may have further members that aren't given here. A pair of members is compared in the methods that have both. The methods disagree on it if two put it in opposite orders, each by more than any stated margin, and it's otherwise too close to tell if one is within that margin. Signs are counted likewise. A percentage is null where the mean size is within the margin. Agreement between methods doesn't show that they're right.", "quantities": [{"quantity": "O 1s binding energy from the clean face's vacuum level, in eV", "methods_and_checks": ["Plane-wave PAW DFT in VASP 6.6.1, as the difference of total energies with and without a core hole, corrected on a surface for the hole's periodic images. Each functional takes the same structure, which r²SCAN+rVV10 in our DFT code relaxed, mostly from a learned potential's proposal. Each element's binding energies are tied to one measured line, so the functionals' agreement on their size shows little, and it's their changes between members that test them. The runs have a frozen core, and on our test molecules r²SCAN's 2p shifts of Al, Si, P and S were on average 6 to 7% larger than all-electron PySCF's, by up to 0.6 eV, and some metals' were off by as large a share or more. A small shift whose initial- and final-state parts nearly cancel can be off by a larger one. A member with unlike atoms of an element gives the sort that its note names. Unless the quantity names an element, that atom can be of another element from one member to the next, as the one that binds comes first. Outside metals each face has its own zero, its vacuum level, so a change of binding energy between faces includes that of their potentials, and spectra wouldn't show it as it stands. Members can differ in their site and coverage, and their own records have the known errors."], "members": [{"member": "HCOOH", "note": "1s of O in CHO2, bonded to C, and to Si of the surface; its sort is unchecked against measurements", "r²SCAN": 539.68, "HSE06": 539.68, "PBEsol": 539.68}, {"member": "AcOH", "note": "1s of O in C2H3O2, bonded to C, and to Si of the surface; its sort is unchecked against measurements", "r²SCAN": 539.16, "HSE06": 539.18, "PBEsol": 539.16}, {"member": "EtCOOH", "note": "1s of O in C3H5O2, bonded to C, and to Si of the surface; its sort is unchecked against measurements", "r²SCAN": 539.08, "HSE06": 539.09, "PBEsol": 539.08}, {"member": "tBuCOOH", "note": "1s of O in C5H9O2, bonded to C, and to Si of the surface; its sort is unchecked against measurements", "r²SCAN": 539.02, "HSE06": 539.04, "PBEsol": 539.03}, {"member": "CF3COOH", "note": "1s of O in C2F3O2, bonded to C, and to Si of the surface; its sort is unchecked against measurements", "r²SCAN": 539.8, "HSE06": 539.82, "PBEsol": 539.76}], "agreement": {"margin": 0.1, "all methods": {"on_each_member's_sign": {"agree": 5, "disagree": 0}, "on_each_pair's_order": {"agree": 7, "disagree": 0, "too_close_to_tell": 3}}, "HSE06 against r²SCAN": {"on_each_member's_sign": {"agree": 5, "disagree": 0}, "on_each_pair's_order": {"agree": 8, "disagree": 0, "too_close_to_tell": 2}, "mean_difference": 0.014, "mean_absolute_difference_as_percent_of_the_mean_size": 0.0, "mean_absolute_difference_in_changes_between_members_as_percent_of_their_mean_size": 2.3}, "PBEsol against r²SCAN": {"on_each_member's_sign": {"agree": 5, "disagree": 0}, "on_each_pair's_order": {"agree": 7, "disagree": 0, "too_close_to_tell": 3}, "mean_difference": -0.006, "mean_absolute_difference_as_percent_of_the_mean_size": 0.0, "mean_absolute_difference_in_changes_between_members_as_percent_of_their_mean_size": 4.6}}}, {"quantity": "shift of the named atom's line from the free molecule's, in eV", "methods_and_checks": ["Plane-wave PAW DFT in VASP 6.6.1, as the difference of total energies with and without a core hole, corrected on a surface for the hole's periodic images. Each functional takes the same structure, which r²SCAN+rVV10 in our DFT code relaxed, mostly from a learned potential's proposal. Each element's binding energies are tied to one measured line, so the functionals' agreement on their size shows little, and it's their changes between members that test them. The runs have a frozen core, and on our test molecules r²SCAN's 2p shifts of Al, Si, P and S were on average 6 to 7% larger than all-electron PySCF's, by up to 0.6 eV, and some metals' were off by as large a share or more. A small shift whose initial- and final-state parts nearly cancel can be off by a larger one. A member with unlike atoms of an element gives the sort that its note names. Unless the quantity names an element, that atom can be of another element from one member to the next, as the one that binds comes first. Outside metals each face has its own zero, its vacuum level, so a change of binding energy between faces includes that of their potentials, and spectra wouldn't show it as it stands. Members can differ in their site and coverage, and their own records have the known errors."], "members": [{"member": "HCOOH", "note": "1s of O in CHO2, bonded to C, and to Si of the surface; counted from free HCOOH's O bonded to C; its sort is unchecked against measurements", "HSE06": 0.81, "PBEsol": 0.72}, {"member": "AcOH", "note": "1s of O in C2H3O2, bonded to C, and to Si of the surface; counted from free AcOH's O bonded to C; its sort is unchecked against measurements", "HSE06": 0.99, "PBEsol": 0.91}, {"member": "EtCOOH", "note": "1s of O in C3H5O2, bonded to C, and to Si of the surface; counted from free EtCOOH's O bonded to C; its sort is unchecked against measurements", "HSE06": 1.03, "PBEsol": 0.95}, {"member": "tBuCOOH", "note": "1s of O in C5H9O2, bonded to C, and to Si of the surface; counted from free tBuCOOH's O bonded to C; its sort is unchecked against measurements", "HSE06": 1.2, "PBEsol": 1.12}, {"member": "CF3COOH", "note": "1s of O in C2F3O2, bonded to C, and to Si of the surface; counted from free CF3COOH's O bonded to C; its sort is unchecked against measurements", "HSE06": 0.32, "PBEsol": 0.28}]}, {"quantity": "C 1s binding energy from the clean face's vacuum level, in eV", "methods_and_checks": ["Plane-wave PAW DFT in VASP 6.6.1, as the difference of total energies with and without a core hole, corrected on a surface for the hole's periodic images. Each functional takes the same structure, which r²SCAN+rVV10 in our DFT code relaxed, mostly from a learned potential's proposal. Each element's binding energies are tied to one measured line, so the functionals' agreement on their size shows little, and it's their changes between members that test them. The runs have a frozen core, and on our test molecules r²SCAN's 2p shifts of Al, Si, P and S were on average 6 to 7% larger than all-electron PySCF's, by up to 0.6 eV, and some metals' were off by as large a share or more. A small shift whose initial- and final-state parts nearly cancel can be off by a larger one. A member with unlike atoms of an element gives the sort that its note names. Unless the quantity names an element, that atom can be of another element from one member to the next, as the one that binds comes first. Outside metals each face has its own zero, its vacuum level, so a change of binding energy between faces includes that of their potentials, and spectra wouldn't show it as it stands. Members can differ in their site and coverage, and their own records have the known errors."], "members": [{"member": "HCOOH", "note": "1s of C in CHO2, bonded to H and 2 O; its own record has a doubt; its sort is unchecked against measurements. Its energy was slow to settle, probably as electrons drifted into a level that the hole pulls down, so every functional's value may include some or all of that transfer.", "HSE06": 295.8, "PBEsol": 295.33}, {"member": "AcOH", "note": "1s of C in C2H3O2, bonded to 2 O and C; its own record has a doubt; its sort is unchecked against measurements. Its energy was slow to settle, probably as electrons drifted into a level that the hole pulls down, so every functional's value may include some or all of that transfer.", "r²SCAN": 295.2, "HSE06": 295.45, "PBEsol": 295.04}, {"member": "EtCOOH", "note": "1s of C in C3H5O2, bonded to 2 O and C; its own record has a doubt; its sort is unchecked against measurements. Its energy was slow to settle, probably as electrons drifted into a level that the hole pulls down, so every functional's value may include some or all of that transfer.", "HSE06": 295.22, "PBEsol": 294.81}, {"member": "tBuCOOH", "note": "1s of C in C5H9O2, bonded to 2 O and C; its own record has a doubt; its sort is unchecked against measurements. Its energy was slow to settle, probably as electrons drifted into a level that the hole pulls down, so every functional's value may include some or all of that transfer.", "HSE06": 295.03, "PBEsol": 294.61}, {"member": "CF3COOH", "note": "1s of C in C2F3O2, bonded to 2 O and C; its own record has a doubt; its sort is unchecked against measurements. Its energy was slow to settle, probably as electrons drifted into a level that the hole pulls down, so every functional's value may include some or all of that transfer.", "HSE06": 296.03, "PBEsol": 295.52}]}, {"quantity": "shift from the substrate's own line, of a surface atom that the species has changed, in eV", "methods_and_checks": ["Plane-wave PAW DFT in VASP 6.6.1, as the difference of total energies with and without a core hole, corrected on a surface for the hole's periodic images. Each functional takes the same structure, which r²SCAN+rVV10 in our DFT code relaxed, mostly from a learned potential's proposal. Each element's binding energies are tied to one measured line, so the functionals' agreement on their size shows little, and it's their changes between members that test them. The runs have a frozen core, and on our test molecules r²SCAN's 2p shifts of Al, Si, P and S were on average 6 to 7% larger than all-electron PySCF's, by up to 0.6 eV, and some metals' were off by as large a share or more. A small shift whose initial- and final-state parts nearly cancel can be off by a larger one. A member with unlike atoms of an element gives the sort that its note names. Unless the quantity names an element, that atom can be of another element from one member to the next, as the one that binds comes first. Outside metals each face has its own zero, its vacuum level, so a change of binding energy between faces includes that of their potentials, and spectra wouldn't show it as it stands. Members can differ in their site and coverage, and their own records have the known errors."], "members": [{"member": "HCOOH", "note": "2p3/2 of surface Si bonded to 3 O, and to O of the species; its sort is unchecked against measurements", "r²SCAN": 0.53, "HSE06": 0.55, "PBEsol": 0.52}, {"member": "AcOH", "note": "2p3/2 of surface Si bonded to 3 O, and to O of the species; its sort is unchecked against measurements", "r²SCAN": 0.77, "PBEsol": 0.75}, {"member": "EtCOOH", "note": "2p3/2 of surface Si bonded to 3 O, and to O of the species; its sort is unchecked against measurements", "r²SCAN": 0.73, "HSE06": 0.76, "PBEsol": 0.72}, {"member": "tBuCOOH", "note": "2p3/2 of surface Si bonded to 3 O, and to O of the species; its sort is unchecked against measurements", "r²SCAN": 0.3, "HSE06": 0.32, "PBEsol": 0.29}, {"member": "CF3COOH", "note": "2p3/2 of surface Si bonded to 3 O, and to O of the species; its sort is unchecked against measurements", "r²SCAN": 0.99, "PBEsol": 0.96}]}]}